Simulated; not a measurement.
{"material": "amorphous SiO₂/largely crystalline HfO₂ with an oxide layer of 75% Pb and 25% Sr", "family": "dipole layers between amorphous silica and largely crystalline hafnia", "design": {"dopant": "Pb", "codopant": "Sr", "share": 25}, "added_cations_1e14_per_cm2": {"Pb": 5.44, "Sr": 1.81}, "method": "Learned potentials made this structure. NEP89 quenched the two films, and PET-MAD relaxed them, and then, with every mass set to 25 u, melted the middle of the stack at 5000 K, held it at 3200 K for 4.5 ps, cooled it to 1400 K in 9 ps and then to 100 K, and relaxed it. r²SCAN at 500 eV (PAW, Γ point, dipole correction) then relaxed it for up to 12 steps, towards 0.12 eV/Å. Atoms tagged 0 stayed where the potentials put them, and those tagged 2 moved as one body. The undoped stacks' and crystalline oxides' values were calculated beforehand in the DFT code, with the same PAW files. A threshold shift is the vacuum step of a blank, which is the same stack with a layer of HfO₂, less this stack's.", "check_against_measurements": "This method missed its check: for six elements, differences between mean shifts were 0.32 V off, where 0.25 was allowed and predicting no change gives 0.44. That supports a large change's direction, and not its size. The other quantities are unchecked. No measured shift was compared for Pb. Measured with Sr alone, in other stacks: the most negative of five caps of unknown dose (Kirsch et al., Applied Physics Letters, 2008), whose shifts were 0.25 to 0.6 V in size (Sivasubramani et al., VLSI Symposium 2007).", "limits": "There is no silicon channel, gate metal or fixed charge, and the layer was put at the interface by hand. The potentials have no explicit long-range electrostatics. PET-MAD's energies favour large dipoles more than r²SCAN's do, so it probably exaggerates differences between layers. The slab's free faces can set its gap. The melt's height is fixed by an assumed volume for each oxide, which the added thickness mostly repeats.", "note": "This is one small glass. Its step scatters from glass to glass by 0.6 to 1.2 V, depending on the layer, so only the mean of many is a prediction. A state's shares are as the DFT code divides it among the atoms, and another division would give other shares.", "zero_of_the_shifts": "The blank only adds HfO₂ to HfO₂, which should shift nothing, yet its vacuum step lies 0.26 ± 0.05 V from that of the stack with no layer, for an unknown cause. So the zero of these shifts is unsure by about that much, and those from the blank were mostly more negative than the measured ones.", "threshold_shift_of_all_cells_V": {"mean": -1.01, "standard_error": 0.082, "cells": 128, "mean_from_the_stack_with_no_layer": -0.745}, "r2SCAN": {"vacuum_step_hafnia_less_silica_eV": -0.681, "slab_gap_eV": 3.41, "highest_filled_state_shares": {"O": 0.69, "Si": 0.0, "Hf": 0.03, "Pb": 0.26, "Sr": 0.01}, "lowest_empty_state_shares": {"O": 0.39, "Si": 0.01, "Hf": 0.07, "Pb": 0.52, "Sr": 0.01}, "threshold_shift_V": -0.869, "largest_force_left_eV_per_angstrom": 0.717, "dopants": {"Pb": {"effective_coordination_number": 3.05, "oxygen_bond_angstrom": 2.311, "share_of_its_oxygens_on_Si": 0.35, "share_of_its_oxygens_on_Hf": 0.65}, "Sr": {"effective_coordination_number": 4.48, "oxygen_bond_angstrom": 2.461, "share_of_its_oxygens_on_Si": 0.55, "share_of_its_oxygens_on_Hf": 0.36}}, "Si_O_Si_bridges": 44, "oxygens_on_one_Si": 8, "O_O_bonds": 0}, "structure_from_the_learned_potentials": {"cell_angstrom": [10.5, 10.5, 30.0], "elements": "O O Si O O O O O O O Si O O O Si Si O O Si Si O O Si Si O O Si O Si Si O Si Si Si Si Si O Si Si O Si O Si O O O O O Si O O O O O O Si O O O O O O O Si O O Si O O O O O Hf O O Hf O O O O O Hf Hf Hf O Hf O O O O Hf O O O Hf O O Hf Hf O O O O O O O Hf O O O Hf Hf Hf O O O O O O O O Hf O O O Hf Hf Hf O Hf O Hf O O Hf O O O O Hf Hf Hf O O Pb O O O Sr Sr O Pb O Pb O O O Pb Pb Pb", "tags": "0101110100101101000010010111110001110000000001010000111101111101111110002112122122111122222122111122112112122111211221212211211212222112112212211111111111111111", "positions_angstrom": [[8.918, 8.432, 8.592], [1.539, 8.55, 12.562], [9.775, 1.052, 7.358], [7.998, 10.258, 10.38], [9.718, 8.46, 11.172], [5.7, 0.618, 11.319], [4.837, 8.443, 8.19], [0.12, 6.692, 13.821], [6.283, 1.078, 8.806], [0.777, 1.049, 6.771], [6.431, 7.989, 12.171], [5.702, 6.305, 5.761], [0.946, 10.286, 10.783], [4.867, 6.484, 10.151], [7.134, 6.383, 6.634], [0.316, 9.386, 11.979], [3.78, 4.45, 5.506], [2.109, 9.531, 5.646], [1.842, 8.138, 6.487], [5.511, 2.351, 8.16], [7.369, 8.649, 13.286], [2.535, 3.349, 7.46], [4.111, 5.93, 6.157], [8.049, 3.832, 10.661], [6.579, 3.515, 7.937], [1.942, 6.213, 11.838], [0.564, 1.18, 10.119], [4.061, 4.647, 11.834], [1.569, 7.058, 13.203], [8.5, 8.7, 10.146], [4.159, 5.885, 7.781], [8.142, 3.76, 7.659], [2.794, 3.078, 9.029], [3.443, 0.589, 14.116], [2.432, 4.742, 11.498], [10.392, 3.196, 12.393], [8.94, 2.442, 7.059], [2.239, 0.499, 6.344], [9.228, 8.556, 7.001], [8.087, 7.658, 6.232], [5.133, 6.892, 8.624], [8.111, 5.044, 6.634], [3.501, 2.99, 6.196], [4.367, 2.756, 9.229], [4.866, 2.257, 6.686], [10.345, 2.063, 11.232], [2.849, 6.98, 5.838], [6.622, 4.579, 10.87], [3.508, 9.333, 8.519], [3.264, 0.193, 7.625], [6.653, 6.576, 8.176], [2.259, 8.384, 8.056], [7.22, 7.865, 10.706], [2.754, 6.956, 14.283], [3.388, 0.395, 12.472], [4.373, 10.128, 11.459], [0.204, 7.961, 6.544], [2.349, 4.353, 9.922], [7.615, 2.244, 10.846], [5.983, 6.438, 12.526], [5.006, 8.751, 11.988], [10.113, 10.203, 13.178], [8.663, 4.085, 9.17], [6.89, 0.913, 10.265], [3.653, 9.839, 10.04], [9.149, 4.182, 11.814], [5.37, 5.5, 11.338], [1.898, 1.841, 9.525], [9.947, 2.548, 13.78], [9.102, 10.183, 6.749], [2.8, 1.732, 5.413], [9.939, 0.973, 8.978], [10.414, 7.952, 24.16], [5.171, 10.474, 20.924], [8.286, 10.088, 15.864], [6.913, 2.704, 24.163], [1.724, 8.246, 19.931], [1.666, 3.997, 24.534], [3.414, 1.228, 22.773], [6.912, 1.925, 15.016], [10.412, 9.203, 22.577], [3.414, 2.702, 24.16], [5.026, 1.087, 19.057], [8.6, 6.1, 18.97], [0.078, 2.116, 19.317], [6.716, 3.737, 20.488], [8.664, 1.558, 24.587], [3.414, 6.479, 22.775], [6.915, 6.478, 22.774], [8.662, 9.247, 24.535], [8.664, 5.366, 23.062], [9.656, 9.907, 18.544], [10.415, 6.481, 22.771], [1.663, 1.556, 24.585], [10.405, 9.207, 20.328], [4.976, 2.523, 20.744], [5.776, 4.336, 16.138], [10.178, 3.723, 20.445], [3.414, 7.953, 24.162], [5.163, 1.556, 24.586], [10.303, 4.947, 18.779], [1.689, 3.916, 20.707], [10.413, 1.23, 22.774], [1.946, 0.338, 20.973], [8.638, 10.215, 20.941], [5.164, 6.806, 24.587], [8.021, 8.865, 17.504], [6.913, 9.202, 22.578], [10.413, 3.954, 22.58], [8.496, 2.554, 20.697], [6.682, 9.059, 20.479], [6.265, 0.078, 15.777], [6.915, 7.951, 24.161], [6.99, 10.285, 18.861], [3.254, 2.107, 18.967], [5.16, 3.997, 24.535], [8.66, 3.998, 24.537], [6.721, 2.288, 18.976], [6.914, 1.229, 22.775], [3.907, 9.954, 18.66], [8.666, 6.806, 24.587], [5.164, 0.116, 23.062], [8.855, 7.078, 17.122], [2.77, 5.467, 18.213], [3.413, 3.953, 22.577], [2.97, 2.424, 20.893], [8.713, 1.28, 19.083], [1.662, 0.117, 23.059], [5.378, 5.198, 20.899], [5.163, 5.367, 23.062], [5.163, 9.247, 24.535], [8.662, 0.118, 23.062], [6.913, 3.952, 22.579], [5.465, 1.379, 17.06], [3.387, 9.218, 20.378], [1.662, 9.247, 24.533], [8.706, 2.217, 17.311], [8.562, 5.121, 20.891], [3.414, 9.201, 22.577], [10.414, 2.702, 24.163], [6.863, 2.966, 17.01], [1.663, 5.367, 23.062], [1.662, 6.806, 24.587], [7.269, 7.677, 19.155], [1.224, 6.893, 18.059], [6.192, 8.796, 16.677], [9.694, 7.491, 20.038], [2.265, 10.27, 14.885], [8.06, 0.812, 13.081], [1.666, 3.384, 17.788], [1.419, 3.784, 12.353], [5.282, 3.492, 14.191], [7.17, 4.687, 18.614], [8.58, 6.842, 14.486], [4.95, 7.965, 20.451], [4.791, 10.192, 14.51], [3.537, 2.117, 14.577], [0.091, 0.721, 15.183], [4.921, 6.166, 18.829], [3.462, 8.401, 15.727]]}, "structure_after_r2SCAN": {"cell_angstrom": [10.5, 10.5, 30.0], "elements": "O O Si O O O O O O O Si O O O Si Si O O Si Si O O Si Si O O Si O Si Si O Si Si Si Si Si O Si Si O Si O Si O O O O O Si O O O O O O Si O O O O O O O Si O O Si O O O O O Hf O O Hf O O O O O Hf Hf Hf O Hf O O O O Hf O O O Hf O O Hf Hf O O O O O O O Hf O O O Hf Hf Hf O O O O O O O O Hf O O O Hf Hf Hf O Hf O Hf O O Hf O O O O Hf Hf Hf O O Pb O O O Sr Sr O Pb O Pb O O O Pb Pb Pb", "tags": "0101110100101101000010010111110001110000000001010000111101111101111110002112122122111122222122111122112112122111211221212211211212222112112212211111111111111111", "positions_angstrom": [[8.918, 8.432, 8.592], [1.72, 8.505, 12.449], [9.775, 1.052, 7.358], [7.972, 10.209, 10.39], [9.832, 8.389, 11.088], [5.652, 0.62, 11.307], [4.837, 8.443, 8.19], [0.558, 6.68, 13.998], [6.283, 1.078, 8.806], [0.777, 1.049, 6.771], [6.463, 7.924, 12.145], [5.702, 6.305, 5.761], [0.996, 10.263, 10.725], [4.907, 6.433, 10.148], [7.134, 6.383, 6.634], [0.444, 9.287, 11.903], [3.78, 4.45, 5.506], [2.109, 9.531, 5.646], [1.842, 8.138, 6.487], [5.511, 2.351, 8.16], [7.276, 8.694, 13.288], [2.535, 3.349, 7.46], [4.111, 5.93, 6.157], [8.073, 3.82, 10.656], [6.579, 3.515, 7.937], [1.988, 6.185, 11.713], [0.57, 1.172, 10.123], [4.123, 4.578, 11.858], [1.877, 7.032, 13.126], [8.553, 8.664, 10.158], [4.159, 5.885, 7.781], [8.142, 3.76, 7.659], [2.794, 3.078, 9.029], [3.616, -0.065, 14.407], [2.515, 4.711, 11.474], [10.466, 3.222, 12.409], [8.94, 2.442, 7.059], [2.239, 0.499, 6.344], [9.228, 8.556, 7.001], [8.087, 7.658, 6.232], [5.133, 6.892, 8.624], [8.111, 5.044, 6.634], [3.501, 2.99, 6.196], [4.367, 2.756, 9.229], [4.866, 2.257, 6.686], [10.374, 2.017, 11.29], [2.849, 6.98, 5.838], [6.652, 4.544, 10.889], [3.508, 9.333, 8.519], [3.264, 0.193, 7.625], [6.653, 6.576, 8.176], [2.259, 8.384, 8.056], [7.345, 7.765, 10.752], [3.225, 6.83, 13.967], [3.536, 0.114, 12.746], [4.385, 10.061, 11.478], [0.204, 7.961, 6.544], [2.391, 4.37, 9.894], [7.633, 2.225, 10.79], [6.027, 6.395, 12.54], [5.073, 8.65, 11.786], [10.212, 10.034, 13.105], [8.663, 4.085, 9.17], [6.864, 0.884, 10.275], [3.625, 9.87, 10.046], [9.216, 4.183, 11.761], [5.404, 5.462, 11.359], [1.888, 1.86, 9.532], [9.989, 2.664, 13.8], [9.102, 10.183, 6.749], [2.8, 1.732, 5.413], [9.939, 0.973, 8.978], [11.008, 6.685, 23.974], [5.741, 9.183, 20.746], [8.945, 8.795, 15.668], [7.507, 1.438, 23.976], [2.269, 6.971, 19.699], [2.26, 2.731, 24.348], [4.007, -0.038, 22.586], [7.383, 0.917, 14.932], [11.006, 7.937, 22.39], [4.008, 1.436, 23.974], [5.634, -0.217, 18.864], [9.158, 4.873, 18.77], [0.649, 0.905, 19.063], [7.322, 2.482, 20.323], [9.258, 0.292, 24.4], [4.007, 5.213, 22.588], [7.509, 5.212, 22.588], [9.256, 7.981, 24.348], [9.258, 4.1, 22.875], [10.2, 8.67, 18.36], [11.008, 5.215, 22.584], [2.256, 0.29, 24.398], [10.97, 7.948, 20.137], [5.575, 1.243, 20.575], [6.059, 3.112, 16.308], [10.809, 2.505, 20.208], [4.008, 6.686, 23.975], [5.757, 0.29, 24.4], [10.877, 3.758, 18.557], [2.293, 2.68, 20.54], [11.007, -0.036, 22.588], [2.542, -0.936, 20.781], [9.256, 9.023, 20.762], [5.758, 5.54, 24.4], [8.483, 7.697, 17.389], [7.507, 7.936, 22.392], [11.007, 2.687, 22.394], [9.132, 1.332, 20.557], [7.201, 7.722, 20.337], [6.856, -1.1, 15.304], [7.509, 6.685, 23.975], [7.528, 8.989, 18.771], [3.859, 0.83, 18.782], [5.753, 2.731, 24.349], [9.254, 2.732, 24.35], [7.331, 1.004, 18.858], [7.508, -0.037, 22.588], [4.474, 8.672, 18.487], [9.26, 5.54, 24.4], [5.757, -1.15, 22.875], [9.354, 5.927, 16.922], [3.344, 4.14, 17.864], [4.007, 2.686, 22.39], [3.577, 1.176, 20.699], [9.294, 0.03, 18.994], [2.256, -1.15, 22.873], [5.965, 3.924, 20.704], [5.757, 4.1, 22.876], [5.757, 7.98, 24.348], [9.256, -1.149, 22.875], [7.507, 2.685, 22.392], [6.15, 0.052, 16.911], [3.925, 7.94, 20.202], [2.256, 7.981, 24.346], [9.206, 0.872, 17.128], [9.153, 3.882, 20.686], [4.008, 7.935, 22.391], [11.008, 1.436, 23.976], [7.379, 1.721, 16.902], [2.257, 4.101, 22.876], [2.256, 5.54, 24.4], [7.755, 6.393, 18.935], [1.794, 5.558, 17.812], [6.752, 7.712, 16.352], [10.156, 6.277, 19.912], [2.448, 9.6, 15.164], [8.476, 0.994, 12.869], [2.405, 2.001, 17.366], [1.507, 3.754, 12.325], [5.437, 2.655, 14.35], [7.781, 3.411, 18.43], [9.012, 6.451, 14.475], [5.482, 6.679, 20.288], [4.932, 9.453, 14.642], [3.735, 1.405, 15.091], [0.117, -0.086, 15.379], [5.459, 4.831, 18.568], [3.742, 7.762, 15.876]]}, "run_times": ["melt and quench of 2 cells with the learned potential PET-MAD, 64 runs (160 atoms): 2,044 to 4,398 s each on 4 vCPUs (AMD EPYC, Intel Xeon).", "r²SCAN relaxation, 128 runs (160 atoms): 132 to 1,260 s each on 16 vCPUs (AMD EPYC, Intel Xeon).", "HSE06 single point, 4 runs (160 atoms): 402 to 963 s each on 16 vCPUs (AMD EPYC, Intel Xeon)."]}